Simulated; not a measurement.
{"formula": "C4H3ClO4", "space_group": "P2_1/c", "property": "spin–orbit splittings at the band edges", "method": {"name": "r²SCAN with spin–orbit coupling", "program": "dft", "known_error": "In our tests on 11 semiconductors with no atom heavier than tellurium, r²SCAN's split-off energies were typically 5% under the measured ones (in Carrier and Wei, arXiv:cond-mat/0403409), while its gaps are usually too narrow, and its spin splittings have had only one test against measurement (Sakano et al., arXiv:1205.3005)."}, "notes": ["The bands, and so the gap, were made self-consistent with spin–orbit coupling, with no atom moved.", "The crystal has an inversion, which with time reversal keeps every level twofold, so no band's spins are split.", "Coordinates of k are in the reciprocal axes of the conventional cell.", "The remaining notes are on the crystal's structure and ground state.", "In a crystal of molecules, the gap in r²SCAN+rVV10 was typically 35 to 45% narrower than by G₀W₀ in our tests."], "structure": {"cell": {"a": 7.571, "b": 4.903, "c": 15.285, "beta": 92.56}, "sites": [["C", "4e", 0.1302, 0.2155, 0.0662], ["C", "4e", 0.1312, 0.0427, 0.1336], ["C", "4e", 0.2933, 0.5389, 0.6881], ["C", "4e", 0.295, 0.1693, 0.5362], ["H", "4e", 0.0063, 0.2232, 0.534], ["H", "4e", 0.3874, 0.6143, 0.9637], ["H", "4e", 0.4576, 0.6648, 0.2059], ["O", "4e", 0.27, 0.5301, 0.9799], ["O", "4e", 0.3497, 0.7184, 0.1692], ["O", "4e", 0.3525, 0.1105, 0.2463], ["O", "4e", 0.4415, 0.2452, 0.0622], ["Cl", "4e", 0.0598, 0.0993, 0.8314]], "relaxed_in": "r²SCAN+rVV10", "starting_structure": "a measured one from the Crystallography Open Database"}, "values": {"r²SCAN_gap_without_the_coupling_eV": 3.86, "r²SCAN_gap_with_the_coupling_eV": 3.86, "valence_top_at": "near k = (0, 0.46, 0)", "conduction_bottom_at": "near k = (0.33, 0, 0.25)", "valence_spin_splitting_meV": 0, "valence_spin_splitting_coefficient_α_eV_Å": 0, "conduction_spin_splitting_meV": 0, "conduction_spin_splitting_coefficient_α_eV_Å": 0}, "ground_state": {"method": "r²SCAN+rVV10", "program": "dft", "energy_above_hull_meV_per_atom": 213, "magnetic_order": "none"}, "notes_on_the_results": {"notes": ["Without the coupling, neither edge is a threefold level that lies clear of the other bands, so no split-off energy is given.", "The remaining notes are on the crystal's structure and ground state.", "Its volume ends 6% smaller than in the measured structure from which it began. The calculation leaves out thermal and zero-point expansion."]}, "run_times": {"this_property": ["r²SCAN single point, 2 runs (48 atoms): 3 s (18 k-points) and 35 s (72 k-points) on 16 vCPUs.", "r²SCAN single point with band energies, 3 runs (48 atoms, 18 k-points): from 5 s (bands at 15 k-points) to 22 s (bands at 37 k-points) on 16 vCPUs, summing to 48 s.", "r²SCAN+SOC single point with band energies (48 atoms, 18 k-points, with a search for the band edges over many further k-points): 55 s on 16 vCPUs (Intel Xeon).", "Together these used 38 vCPU-minutes."]}}